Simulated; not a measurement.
{"formula": "Ni2PtS6", "space_group": "C2/m", "property": "refractive index and optical absorption", "method": {"name": "r²SCAN+rVV10 by independent particles, moved to HSE06's gap, without excitons, local fields, phonons or spin–orbit coupling", "program": "dft"}, "notes": ["The onsets share the error of HSE06's gap. In our tests on eight compounds of Cr, Fe, Co or Ni without moments, HSE06's gap was always wider than the measured one, by 0.5 to 2.3 eV, about as much as it lay above plain r²SCAN's.", "Coordinates of k are in the reciprocal axes of the conventional cell."], "caution": "Some of these results are doubtful; see the notes after them.", "values": {"refractive_index_at_long_wavelengths": 4.14, "electronic_permittivity": 17.1, "refractive_index_at_589_nm": 4.2, "refractive_index_at_589_nm_by_polarisation": {"at 16° from a": 3.01, "along b": 4.62, "at 40° from c": 4.78}, "birefringence_at_long_wavelengths": 0.899, "birefringence_at_589_nm": 1.771, "abbe_number": null, "onset_of_direct_absorption_at_1_per_μm_eV": 0.9, "onset_above_band_gap_eV": 0.33, "onset_of_direct_absorption_at_10_per_μm_eV": 1.29, "direct_absorption_at_589_nm_per_μm": 50, "efficiency_of_an_ideal_solar_cell_0.5_μm_thick_by_direct_absorption_percent": 14.0}, "structure": {"cell": {"a": 11.087, "b": 3.383, "c": 9.53, "beta": 114.74}, "sites": [["Ni", "4i", 0.3306, 0, 0.662], ["Pt", "2a", 0, 0, 0], ["S", "4i", 0.019, 0, 0.2577], ["S", "4i", 0.3168, 0, 0.421], ["S", "4i", 0.3366, 0, 0.903]], "relaxed_in": "r²SCAN+rVV10", "starting_structure": "a calculated one from the Alexandria database"}, "ground_state": {"method": "r²SCAN+rVV10", "program": "dft", "energy_above_hull_meV_per_atom": 97, "magnetic_order": "none"}, "notes_on_the_results": {"notes": ["The shift to HSE06's gap, of 0.42 eV, is probably set by d or f levels. It would then be false for the other transitions, and this spectrum far from the real one.", "Every transition is moved up by 0.42 eV, which makes the least direct gap 0.82 eV, as in HSE06. The band gap in HSE06 is 0.57 eV, and without phonons nothing is absorbed between the two.", "The transition across r²SCAN+rVV10's least direct gap, at a point near k = (0.29, 0, 0.18), is weak: its Kane energy 2|p|²/m is 0.08 eV, as a mean over polarisations. The first transition at that point whose mean Kane energy is 1 eV or more lies 0.98 eV higher.", "Some polarisation reaches 1 per μm at 0.86 eV, and at 1.05 eV all of them do, a spread of 0.19 eV. The first polarisation lies at 50° from c and the last at 27° from c, 78° apart.", "Up to 8 eV, the mean ε₂, smoothed by 0.1 eV, has a peak of 20 at 1.9 eV.", "Light of 589 nm lies above the direct gap, so the index there is the real part of a complex one, which we haven't tested and which can change fast with the wavelength. The mean index doesn't rise from 656 nm to 486, where it is 4.46 and 3.38, so it has no Abbe number.", "Sunlight (AM1.5G) offers 63.9 mA/cm² above the band gap of 0.57 eV, of which a film 500 nm thick on a mirror, with no reflection at its front, absorbs 51.3 by direct transitions. With only the radiative loss of a perfect absorber with that gap, a film's efficiency would be 14.0%. That is as uncertain as the absorption near the edge.", "The shift exceeds the gap that it corrects, so the strength of the absorption near the edge is uncertain. Local fields would lower the index and the absorption most for light polarised perpendicular to its layers. In our tests on four layered semiconductors, that index less the one within the layers was 0.2 to 0.6 too high, so a large birefringence may be half the real one, and a small one many times too small or of the wrong sign. If p, d or f levels of Pt form a band edge, spin–orbit coupling mixes them, which can brighten a weak or forbidden transition, though not one that parity forbids, and can shrink the spread between polarisations.", "The remaining notes are on the crystal's structure and ground state.", "In r²SCAN+rVV10, a gap as narrow as this crystal's is often half the real one, or less."], "on_the_method": {"known_error": "In our test on pyrite, in which so large a shift was set by d levels, this method put the edge of absorption over 1 eV too high."}}, "run_times": {"this_property": ["HSE06 single point with band energies, 3 runs (9 atoms, 120 k-points): from 29 s to 30 s (both of those: bands at 9 k-points) on 16 vCPUs (AMD EPYC), summing to 88 s.", "HSE06 single point (9 atoms, 120 k-points): 74 s on 16 vCPUs (AMD EPYC).", "r²SCAN+rVV10 single point with independent-particle optics, 2 runs (9 atoms, 240 k-points): 29 s (1 k-point for the optics, 27 empty bands) and 4.2 min (48 empty bands, k·p interpolation between the k-points) on 4 vCPUs (AMD EPYC).", "Together these used 62 vCPU-minutes."]}}